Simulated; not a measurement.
{"formula": "Cs2PuCl6", "space_group": "P-3m1", "property": "relaxed structure and formation energy", "method": {"name": "r²SCAN+U (U = 1 eV on Pu)", "program": "our DFT code", "known_error": "On 18 oxides and halides of Np and Pu in our tests, each left out of the fit of its elements' energies, it missed measured formation enthalpies by 0.04 eV per atom on average, but, partly against estimated enthalpies, it put some halides 0.05 to 0.27 too low."}, "notes": ["A learned potential took the relaxation's first steps, and DFT finished it. No distortion of lower symmetry was looked for, except any that an order of spins or orbitals brings, so the crystal may be unstable against one.", "The values with spin–orbit coupling rest on a further run, with no atom moved and the spins started along c. All the others leave it out.", "The hull is built from a list of measured and predicted phases of these elements, in the same method. Most of those were relaxed by a learned potential and then loosely by DFT, which in a few left the potential's cell as it was.", "The energies of the metals with a U, and of O₂, F₂ and Cl₂, each have a shift that is fitted to measured formation enthalpies.", "The density takes Pu's mass number as 244.", "The formation energy is relative to bcc Cs, Pu's fitted energy and Cl₂'s fitted energy.", "The moments on plutonium are the spins alone, without the orbital moment, which opposes the spin and is usually as large or larger. The real moments on plutonium, and their order, may be quite different, or they may vanish.", "Plutonium has no stable isotope, so this crystal is radioactive.", "The formation energy isn't corrected for spin–orbit coupling.", "In our tests on NpO₂ and PuO₂, the gap in r²SCAN+U was 0.9 to 1.4 eV too narrow (against the measured gaps in McCleskey et al., J. Appl. Phys. 113, 013515, 2013).", "r²SCAN+U can choose the wrong magnetic order, or give one to a crystal that really has none."], "caution": "Some of these results are doubtful; see the notes after them.", "values": {"formation_energy_eV_per_atom": -2.258, "energy_above_hull_meV_per_atom": 0, "band_gap_eV": 1.59, "gap_is_direct": false, "least_direct_gap_eV": 1.66, "density_g_per_cm3": 4.03, "volume_Å3_per_atom": 33.07, "magnetic_order": "ferromagnetic", "kind_of_order_is_decided_in_this_method": false, "net_moment_μB_per_formula_unit": 4.0, "band_gap_with_spin_orbit_eV": 1.53, "dimensions_of_bonding": 3, "is_polar": false, "nearest_neighbours_Å": {"Pu–Cl": 2.61, "Cs–Cl": 3.72}, "neighbours": {"Cs": "12 Cl (3 at 3.72, 3 at 3.74 and 6 at 3.77 Å) [CsCl₁₂ anticuboctahedron]", "Pu": "6 Cl at 2.61 Å [PuCl₆ octahedron]", "Cl": "1 Pu at 2.61 Å and 4 Cs (1 at 3.72, 1 at 3.74 and 2 at 3.77 Å)"}, "lowest_mixture_of_other_formulas": [{"formula": "Cs3PuCl6", "space_group": "C2/c", "share_of_atoms": 0.635, "formation_energy_eV_per_atom": -2.399, "structure_is_by_analogy": true}, {"formula": "PuCl4", "space_group": "I4_1/a", "share_of_atoms": 0.238, "formation_energy_eV_per_atom": -2.027, "structure_is_by_analogy": true}, {"formula": "CsCl3", "space_group": "Pnma", "share_of_atoms": 0.127, "formation_energy_eV_per_atom": -1.233, "structure_is_by_analogy": true}], "energy_above_that_mixture_meV_per_atom": -95}, "measured": ["Measured at an unlisted temperature: a = 7.450 Å and c = 6.040 Å (Zachariasen, Acta Crystallographica 1, 268, 1948; COD 2310852). The relaxed volume is 2.5% larger. In the measured cell, the relaxed fractional coordinates put every atom within 0.10 Å of its measured place.", "Measured: formation enthalpy -466.9 kcal/mol (298 K, solution calorimetry).", "Measured: formation enthalpy -1982 kJ/mol (298.15 K, selected value of the NEA critical review).", "Measured: volume 32.26 Å³/atom (diffraction)."], "structure": {"cell": {"a": 7.524, "c": 6.07}, "sites": [["Cs", "2d", "1/3", "2/3", 0.2656], ["Pu", "1a", 0, 0, 0], ["Cl", "6i", 0.1671, 0.8329, 0.7643]], "relaxed_in": "r²SCAN+U (U = 1 eV on Pu)", "before_relaxation": {"source": "a measured one from the Crystallography Open Database", "space_group": "P-3m1", "cell": {"a": 7.45, "c": 6.04}, "sites": [["Cs", "2d", "1/3", "2/3", 0.25], ["Pu", "1a", 0, 0, 0], ["Cl", "6i", 0.17, 0.83, 0.75]]}}, "repeats": [{"of": "relaxation and ground state", "report": ["VASP relaxed Cs₂PuCl₆ again in r²SCAN+U, from our DFT code's structure and magnetic order, with VASP's own PAW files. Our DFT code's values are in brackets.", "It has space group P-3m1, with a = 7.527 Å (7.524 Å), c = 6.065 Å (6.070 Å), and no atom shifted by more than 0.002 Å within the cell.", "Formation energy: −2.270 eV per atom (−2.258).", "Volume: 33.07 Å³ per atom (33.07).", "Gap: 1.68 eV (1.59).", "Net moment: 4.00 μB per formula unit (4.00).", "Largest site moment: 3.85 μB (3.86).", "VASP's U acts within its atomic spheres, on other orbitals than our DFT code's, so the codes differ more than they would without a U. VASP's fitted energies for Pu and Cl were matched to our DFT code's results, so the formation energies agree partly by construction.", "VASP can't search for the lowest filling of the f orbitals, so it was started from the one that our DFT code found, and kept that. Started from free atoms instead, it finds another filling, with a gap of about 1.6 eV, 37 meV per atom higher."], "run_times": {"this_calculation": ["The learned potential PET-OMat, finite-difference Hessian to precondition DFT's relaxation (9 atoms): 9 s on 4 vCPUs (Intel Xeon)."]}}], "notes_on_the_results": {"notes": ["The lowest orders that were compared lie within 1 meV per magnetic atom of each other, so in this method the crystal would order only below about 10 K, if at all, unless other pairs of spins couple more strongly.", "Another structure of this formula, one built by analogy with a form of Rb₂PuCl₆, in space group P6_3mc, is level with the crystal, and has nearly the same volume.", "The relaxed crystal is itself among the listed phases, one from the Materials Project, and the Materials Project or the COD lists a sample in its space group.", "The magnetic order is undecided, since the lowest states are too close to rank with confidence.", "The gap depends on the order: in r²SCAN+U and on the same k-points, another state, with opposed spins and no net moment, has a gap that is 0.07 eV wider.", "An order of the f orbitals strains the crystal by up to 0.7% and shifts atoms by up to 0.03 Å, which is averaged out in the structure that is given.", "Occupations of the f shells' natural orbitals, out of 1 for each spin, with U = 1 eV on Pu: Pu, majority 0.99 × 4, 0.19, 0.18, 0.09 and minority 0.12, 0.11, 0.10, 0.04 × 3, 0.00. These 5f orbitals are found without spin–orbit coupling, which would mix them, so the real states are combinations of them.", "The electrons with a U may settle in several states, and this is the lowest that a search found in this cell. The orbitals with a U have less symmetry than the starting structure, and the atoms were free to follow.", "The band gap is indirect, from Γ to L. Both edges of the gap belong to the majority spin. The least direct gap within one spin lies at Γ."]}, "run_times": {"relaxation_and_ground_state": ["Our DFT code, r²SCAN+U single point, 14 runs (spin-polarised): from 11 s (9 atoms, 24 k-points, light settings) to 1.8 min (9 atoms, 30 k-points) on 4 vCPUs, summing to 6.8 min.", "Our DFT code, r²SCAN+U single point, 3 runs (spin-polarised, light settings): from 7 s (18 atoms, 18 k-points) to 16 s (18 atoms, 16 k-points) on 16 vCPUs (Intel Xeon), summing to 37 s.", "Our DFT code, r²SCAN+U search for the lowest filling of the orbitals, 3 runs (9 atoms, 9 k-points, spin-polarised, light settings): 16 to 58 s each on 4 vCPUs (Intel Xeon 6975P-C), summing to 2.1 min.", "Our DFT code, r²SCAN+U relaxation, 2 runs (9 atoms, spin-polarised): 2.6 min (36 k-points, 7 steps) and 3.6 min (30 k-points, 4 steps) on 4 vCPUs (Intel Xeon).", "Our DFT code, r²SCAN+U relaxation (9 atoms, 30 k-points, spin-polarised, 9 steps): 20 s on one H100 GPU.", "Our DFT code, r²SCAN+U relaxation, 3 runs (spin-polarised, 2 steps): from 41 s (9 atoms, 120 k-points) to 2.3 min (18 atoms, 108 k-points) on 16 vCPUs (Intel Xeon), summing to 4.2 min.", "Our DFT code, r²SCAN+U single point with band energies, 2 runs (9 atoms, 6×6×6 k-mesh, spin-polarised): 36 s (bands at 77 k-points) and 73 s (bands at 25 k-points) on 16 vCPUs (Intel Xeon).", "Our DFT code, r²SCAN+U+SOC single point with band energies (9 atoms, 24 k-points, bands at 15 k-points): 35 s on 16 vCPUs (AMD EPYC 9R45).", "Together these used 2.9 vCPU-hours and 20 s of an H100."]}}